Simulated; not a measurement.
{"formula": "Pd4Pt3Ga", "space_group": "C2/m", "property": "orbital make-up of the electronic states", "method": {"name": "r²SCAN, with Löwdin's projections of the states", "program": "our DFT code", "known_error": "In our tests on 61 crystals, our DFT code and VASP agreed within 0.05 eV on a centre and 1 point on a share nine times in ten, but another choice of orbitals often changes a share by 10 to 60% of itself, and typically moves a centre by 0.1 eV, or by 0.3 for an early metal's d and 0.7 for a metal's p."}, "notes": ["Our DFT code projects the states on free atoms' orbitals, made orthogonal by Löwdin's method, and our own script averages over energy, so counts and shares are approximate.", "A shell's centre is the mean energy of the middle 80% of its filled states, over all its element's atoms, and its marks are the means around their 10% and 90% points. Its count includes its share of the bonds, so a formally empty shell has one too.", "Energies are from the Fermi level, and states are counted down to −12 eV, or −17 for Ga 4s and Ga 4p. A shell may have gaps between its marks, so its centre is a mean and needn't be a level. Weight in a distant band can pull a mark far out, and the centre too.", "Densities of states are of both spins, and are converged to about 5%, except beside narrow peaks and in dips. Those at the Fermi level are averaged over about 0.1 eV, so beside a steep edge they take in its tail.", "The rest of the states lies in shells that aren't named, such as most elements' outer s, or in no orbital, as between the atoms. Most metals' empty p shells aren't projected on, so their neighbours' counts and shares take in part of that weight.", "These states are calculated without spin–orbit coupling, which would split Pt 5d."], "structure": {"cell": {"a": 18.538, "b": 2.814, "c": 4.721, "beta": 103.81}, "sites": [["Pd", "4i", 0.2524, 0, 0.2544], ["Pd", "4i", 0.3736, 0, 0.0022], ["Pt", "2a", 0, 0, 0], ["Pt", "4i", 0.1174, 0, 0.4877], ["Ga", "2d", 0, 0.5, 0.5]], "relaxed_in": "r²SCAN", "starting_structure": "a calculated one from the Alexandria database"}, "values": {"filled_shells": {"Pd 4d": {"electrons_per_atom": 9.3, "centre_eV": -2.57, "lower_mark_eV": -4.9, "upper_mark_eV": -0.5}, "Pt 5d": {"electrons_per_atom": 9.0, "centre_eV": -3.31, "lower_mark_eV": -5.5, "upper_mark_eV": -0.9}, "Ga 4s": {"electrons_per_atom": 1.1, "centre_eV": -7.67, "lower_mark_eV": -10.2, "upper_mark_eV": -1.9}, "Ga 4p": {"electrons_per_atom": 2.1, "centre_eV": -4.94, "lower_mark_eV": -8.1, "upper_mark_eV": -1.5}}, "states_at_the_fermi_level_per_eV_per_atom": 1.14, "mean_states_per_eV_per_atom_in_ranges_from_the_fermi_level": {"−1.5 to 0 eV": 1.41, "−0.3 to 0 eV": 1.43, "0 to 0.3 eV": 0.88, "0 to 1.5 eV": 0.42}, "shares_at_the_fermi_level_percent": {"Pd 4d": 58, "Pt 5d": 35, "Ga 4p": 1, "Ga 4s": 1, "the rest": 5}, "states_at_the_fermi_level_per_eV_per_atom_of_its_element": {"Pd 4d": 1.32, "Pt 5d": 1.05, "Ga 4s": 0.1, "Ga 4p": 0.12}}, "ground_state": {"method": "r²SCAN", "program": "our DFT code", "energy_above_hull_meV_per_atom": 58, "magnetic_order": "none"}, "notes_on_the_results": {"notes": ["Within 1.5 eV of the Fermi level the density of states, per eV and atom and averaged over about 0.1 eV, is highest (1.63) at −1.30 eV. Within 1.5 eV of the Fermi level it is lowest (0.28) at +1.10 eV."]}, "run_times": {"this_property": ["Our DFT code, r²SCAN single point with density of states (8 atoms, 1,352 k-points, 8,064-point k-mesh for the density of states): 2.6 min on 16 vCPUs (Intel Xeon)."]}}